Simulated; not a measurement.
{"formula": "YbUPo4", "space_group": "Imm2", "property": "relaxed structure and formation energy", "method": {"name": "r²SCAN+rVV10", "program": "dft", "known_error": "On compounds of Pa to Cm in our tests, with or without rVV10, it missed over 50 measured formation enthalpies by 0.07 to 0.08 eV per atom and 147 volumes by 2.2% on average."}, "notes": ["DFT took every step of the relaxation. No distortion of lower symmetry was looked for, except any that an order of spins or orbitals brings, so the crystal may be unstable against one.", "The hull is built from a list of measured and predicted phases of these elements, in the same method. Most of those were relaxed by a learned potential and then loosely by DFT, which in a few left the potential's cell as it was.", "In our tests the cohesive energies of Th to Cm missed by up to 1 eV per atom.", "Without spin–orbit coupling, which lowers free atoms of Tl, Pb, Bi and Po, the cohesive energy is too high.", "The density takes Po's mass number as 209.", "The states at the Fermi level are averaged over about 0.1 eV.", "A label such as Po1 counts that element's sites, in the structure's order.", "Our list of phases has no other structure of this formula, so none was compared.", "Nearly all the compounds of Po from which the hull is built are copies of like elements' compounds, so a missing competing phase is likelier than usual.", "r²SCAN binds trivalent Yb too weakly, by about 0.6 eV for each Yb atom beyond its usual error, and divalent YbCl₂ by 0.4, in our tests against measurement. It also puts Yb's filled 4f levels too high, which narrows the gap of a compound of divalent Yb or closes it.", "A partly filled 5f shell has several states in r²SCAN, and a calculation can end in one that is up to 0.1 eV per atom above the lowest, with another gap and another ranking of the magnetic orders. In our tests, r²SCAN's volumes for metals with moments on uranium ran from 4% too small to 7% too large.", "The moments on uranium are the spins alone, without the orbital moment, which opposes the spin and is usually as large or larger. The real moments on uranium, and their order, may be quite different, and in many such metals they vanish.", "Spin–orbit coupling, which is left out, splits the 5f bands of uranium, and DFT can miss strong correlation in them, so the real states at the Fermi level may be quite different.", "r²SCAN+rVV10 can give a metal moments that are too large, or that the real one lacks, and can choose the wrong order."], "caution": "Some of these results are doubtful; see the notes after them.", "values": {"formation_energy_eV_per_atom": -0.852, "energy_above_hull_meV_per_atom": 39, "cohesive_energy_eV_per_atom": 3.86, "band_gap_eV": 0.0, "states_at_fermi_level_per_eV_per_atom": 0.91, "unenhanced_sommerfeld_coefficient_mJ_per_K2_per_mol_of_atoms": 2.15, "density_g_per_cm3": 10.36, "volume_Å3_per_atom": 33.3, "magnetic_order": "antiferromagnetic", "kind_of_order_is_decided_in_this_method": false, "net_moment_μB_per_formula_unit": 0.0, "dimensions_of_bonding": 3, "is_polar": true, "nearest_neighbours_Å": {"Po–Po": 3.12, "Yb–Po": 3.13, "U–Po": 3.16}, "neighbours": {"Yb": "8 Po (2 at 3.13, 2 at 3.29 and 4 at 3.42 Å)", "U": "8 Po (2 at 3.16, 2 at 3.30 and 4 at 3.31 Å)", "Po1": "2 Yb at 3.13 Å and 2 U at 3.30 Å", "Po2": "2 U at 3.16 Å and 2 Yb at 3.29 Å", "Po3": "2 Po at 3.12 and 3.22 Å, 2 U at 3.31 Å and 2 Yb at 3.42 Å"}, "lowest_mixture_of_other_formulas": [{"formula": "UPo3", "space_group": "Cmcm", "share_of_atoms": 0.667, "formation_energy_eV_per_atom": -0.584, "structure_is_by_analogy": true}, {"formula": "YbPo", "space_group": "Fm-3m", "share_of_atoms": 0.333, "formation_energy_eV_per_atom": -1.505}], "energy_above_that_mixture_meV_per_atom": 39}, "structure": {"cell": {"a": 4.324, "b": 6.333, "c": 14.592}, "sites": [["Yb", "2a", 0, 0, 0], ["U", "2a", 0, 0, 0.2814], ["Po", "2b", 0, 0.5, 0.3446], ["Po", "2b", 0, 0.5, 0.9397], ["Po", "4d", 0, 0.2539, 0.6468]], "relaxed_in": "r²SCAN+rVV10", "before_relaxation": {"source": "a guess, made by putting other elements into another crystal's structure, with its cell estimated from like compounds, by learned potentials and a fit to DFT's volumes", "space_group": "Imm2", "cell": {"a": 4.312, "b": 6.367, "c": 14.942}, "sites": [["Yb", "2a", 0, 0, 0], ["U", "2a", 0, 0, 0.2791], ["Po", "2b", 0, 0.5, 0.3476], ["Po", "2b", 0, 0.5, 0.9335], ["Po", "4d", 0, 0.2529, 0.6467]]}}, "notes_on_the_results": {"notes": ["Two compounds that might be among its lowest competing phases, U₁₁Po₂₀ (structure by analogy, space group P4, with 31 atoms in its primitive cell) and U₃Po₅ (structure by analogy, space group Pnma, with 32 atoms in its primitive cell), went uncalculated, so the energy above the hull may be too low.", "Spin–orbit coupling is strong in Po, and we haven't tested its effect on these compounds' formation energies. In those of the next element, At, that was about 0.2 eV for each At atom.", "The formation energy is relative to fcc Yb, α-U and simple cubic Po.", "The relaxed crystal is itself among the listed phases, one built by analogy with a form of DyUTe₄.", "Polonium and uranium have no stable isotopes, so this crystal is radioactive.", "The magnetic order is undecided, since the lowest states are too close to rank with confidence.", "Its bands and formation energy have no values with spin–orbit coupling, since the further runs for that didn't find the crystal's magnetic state again. Those runs have no gap, with the coupling or without it."]}, "run_times": {"relaxation_and_ground_state": ["r²SCAN+rVV10 single point, 7 runs (6 atoms): from 1.7 min (200 k-points, light settings) to 5.4 min (240 k-points, spin-polarised, light settings) on 4 vCPUs, summing to 25 min.", "r²SCAN+rVV10 single point, 9 runs (spin-polarised): from 1.9 min (12 atoms, 120 k-points, light settings) to 26 min (12 atoms, 288 k-points) on 16 vCPUs, summing to 53 min.", "r²SCAN+rVV10 relaxation, 3 runs (spin-polarised): from 7.9 min (6 atoms, 200 k-points, 12 steps) to 13 min (12 atoms, 288 k-points, 6 steps) on 16 vCPUs, summing to 30 min.", "r²SCAN+rVV10 single point, with its SCF unconverged (12 atoms, 288 k-points, spin-polarised): 8.3 min on 16 vCPUs (AMD EPYC).", "r²SCAN+rVV10 single point with band energies, 2 runs (12 atoms, 288 k-points, bands at 186 k-points, spin-polarised): 8.9 to 11 min each on 16 vCPUs.", "r²SCAN+rVV10 single point with density of states (12 atoms, 48 k-points, 384-point k-mesh for the density of states, spin-polarised): 3.6 min on 16 vCPUs (AMD EPYC).", "r²SCAN+rVV10+SOC single point with density of states (12 atoms, 48 k-points, 384-point k-mesh for the density of states): 60 min on 16 vCPUs (Intel Xeon).", "Together these used 48 vCPU-hours."]}}